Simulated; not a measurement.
{"reaction": "SiH2(NMe2)2 + H2O → SiH2(NMe2)(OH) + HNMe2", "what": "Exchange of NMe2 in bis(dimethylamino)silane with H2O, in the gas", "ligands": {"NMe2": "dimethylamido", "OH": "hydroxo"}, "about": "Each species is calculated as one uncharged molecule in vacuum, in its lowest form found, whatever its form in a real solid, liquid or vapour. Molecules are chosen to fill series, and some have never been made.", "series": ["Exchange of X in SiH2X2 with H2O, in the gas", "Exchange of NMe2 in SiH2(NMe2)2 with a co-reactant, in the gas"], "method": {"program": "The DFT code, in Gaussian basis sets, with all electrons and scalar relativity (X2C).", "structures": "Shapes, conformers and spins were searched with the learned potential OrbMol-v2. The lowest few of each spin were then relaxed in PBE0-D3(BJ), which also gave the harmonic vibrations. That used x2c-TZVPPall on C and H, and the energies' basis on other atoms.", "energies": "Single points on those structures, each with a search for lower electronic states, in x2c-TZVPPall (quadruple zeta from K on) with added diffuse functions, and with no counterpoise correction. Open shells are unrestricted, and so is a singlet where that lowers it. Each species has the spin that is lowest in ωB97M-V, which is the main method. ωB97M(2) is a double hybrid.", "CCSD(T)": "On restricted Hartree–Fock orbitals, in x2c-TZVPPall, plus MP2's change on going to x2c-QZVPPall with added diffuse functions. Hf to Hg instead have cc-pwCVTZ-PP and cc-pwCVQZ-PP, with core potentials. The valence is correlated, with any shells just under it, and the rest is frozen. It isn't extrapolated to a complete basis.", "thermal_terms": "An ideal gas at 1 bar, of rigid rotors with PBE0-D3(BJ)'s unscaled harmonic vibrations. The entropy of modes under about 100 cm⁻¹ is damped by Grimme's formula. Only one conformer counts, so entropies and free energies of floppy molecules are rough. All the methods share these terms, and the spin–orbit shift.", "charges_and_bond_orders": "Intrinsic charges and spin populations come from the DFT code's own form of intrinsic atomic orbitals, and bond orders are Wiberg–Mayer indices in similar orbitals.", "spin_orbit_coupling": "Only degenerate radicals' first-order lowering is counted, from their PBE0 orbitals, or for a free atom from the DFT code's built-in PBE atom."}, "check_against_measurements": "This reaction counts as unchecked, as the check had too few cases like it. On 30 measured exchange enthalpies (nearly all the mean, per ligand, of replacing all of a centre's halides, methyls or hydrides with HF or water), ωB97M-V is off by a mean of 5 kJ/mol (11%), and passes the marks that were set beforehand.", "check_of_the_search": "Of 139 random reactions that were searched again, with 2.5 times the effort and other random starts, 0 of 263 species and 2 of 32 saddles came out over 4 kJ/mol lower. The largest fall in a barrier was 41 kJ/mol (13%). The reaction enthalpies moved by a mean of 0.1 kJ/mol (0.04%). That leaves out 1 whose repeat hadn't ended.", "products_less_reactants": {"enthalpy_at_298_K_kJ_per_mol": {"ωB97M-V": -36.6, "PBE0-D3(BJ)": -32.9, "r²SCAN-D4": -38.5, "ωB97M(2)": -36.8, "CCSD(T)": -36.3}, "agreement": "The 5 values agree on its sign. They span 6 kJ/mol, or 15% of ωB97M-V's.", "its_parts_kJ_per_mol": {"ωB97M-V electronic energy": -39.6, "spin–orbit shift": 0.0, "PBE0-D3(BJ) zero-point energy": 6.9, "heating to 298 K": -3.9}, "PBE0-D3(BJ)_entropy_at_298_K_J_per_mol_K": 28, "ωB97M-V_Gibbs_energy_at_1_bar_kJ_per_mol": {"298 K": -45, "500 K": -52, "700 K": -58}, "D3(BJ)_dispersion's_part_of_PBE0's_value_kJ_per_mol": 8.9}, "barrier": {"path": "One step, in the reactant's spin, in which one molecule of the co-reactant binds to the centre, and passes a hydrogen to the leaving ligand's donor atom. No other mechanism was searched, and one may be faster. Any complex of the two reactants isn't calculated here. Where a Lewis acid meets a base such as NH3 or H2O, the barrier from their complex can be higher by 100 kJ/mol or more.", "search": "It's the lowest found in 24 tries with the learned potential OrbMol-v2, refined in PBE0-D3(BJ). Only the potential's own saddle, which lies close by, was followed downhill to both sides.", "check_against_measurements": "This kind of step is unchecked, as the check had no such case. A check on 9 measured activation energies (of β-hydride elimination from alkyls of B, Al and Ga, and of the decay of SiH4, Si2H6 and GeH4) missed its marks, as only 5 gave a saddle in PBE0. With ωB97M-V added for such saddles, 9 of the same cases give one, and ωB97M-V is off by a mean of 10 kJ/mol (6.3%), and most on Si2H6, whose saddle lies under its products. Its changes between like molecules are 83% off, and too few are clear for a verdict.", "from_the_separate_reactants_to_the_saddle_without_tunnelling": {"enthalpy_at_298_K_kJ_per_mol": {"ωB97M-V": 61.2, "PBE0-D3(BJ)": 54.5, "r²SCAN-D4": 50.2, "ωB97M(2)": 63.5, "CCSD(T)": 65.5}, "agreement": "The 5 values agree on its sign. They span 15 kJ/mol, or 25% of ωB97M-V's.", "its_parts_kJ_per_mol": {"ωB97M-V electronic energy": 65.4, "spin–orbit shift": 0.0, "PBE0-D3(BJ) zero-point energy": 2.3, "heating to 298 K": -6.5}, "PBE0-D3(BJ)_entropy_at_298_K_J_per_mol_K": -161, "ωB97M-V_Gibbs_energy_at_1_bar_kJ_per_mol": {"298 K": 109, "500 K": 141, "700 K": 173}, "D3(BJ)_dispersion's_part_of_PBE0's_value_kJ_per_mol": -10.8}, "saddle_in_PBE0-D3(BJ)": {"imaginary_wavenumber_cm⁻¹": 1056, "breaking": [{"bond": "O–H", "length_Å": 1.256, "order": 0.37}, {"bond": "Si–N", "length_Å": 1.871, "order": 0.59}], "forming": [{"bond": "N–H", "length_Å": 1.234, "order": 0.47}, {"bond": "Si–O", "length_Å": 2.106, "order": 0.29}], "moving_hydrogen's_intrinsic_charge_e": 0.34, "centre's_intrinsic_charge_e": 1.04, "atoms_Å": "Si 0.000 0.000 0.000; H -0.805 -1.226 -0.187; H 0.329 1.154 -0.876; C 2.797 -0.011 -0.257; N 1.582 -0.741 -0.018; C 1.810 -2.109 0.360; H 2.570 0.994 -0.619; H 3.418 0.091 0.647; H 3.417 -0.508 -1.015; H 2.336 -2.203 1.323; H 0.861 -2.642 0.446; H 2.421 -2.631 -0.389; C 0.666 1.654 2.169; N -0.265 0.620 1.746; C -0.422 -0.424 2.747; H 1.674 1.248 2.299; H 0.709 2.444 1.418; H 0.342 2.091 3.117; H -1.169 -1.144 2.413; H -0.753 0.008 3.695; H 0.520 -0.953 2.918; O -1.902 0.897 0.108; H -1.304 1.009 1.207; H -1.992 1.718 -0.377"}}, "rates": {"method": "Transition-state theory for this one path, with no tunnelling or recrossing, for a free precursor molecule in 100 Pa of the co-reactant. It's capped where the step or its reverse would outrun the collisions of hard spheres 5 Å across. Where the two bind by over about 90 kJ/mol, most of the precursor can be held as their complex, and reacts more slowly than this. It's the forward rate alone, in the high-pressure limit, so a small molecule at a reactor's pressure can be far slower, and a surface far faster. The rates aren't checked against measurements, and an error of 10 kJ/mol changes one 8-fold at 300 °C. The methods share their entropies, whose error can be tenfold too, and isn't in the spread.", "200 °C": {"log10_of_the_rate_per_s": {"ωB97M-V": -5.1, "PBE0-D3(BJ)": -4.4, "r²SCAN-D4": -3.9, "ωB97M(2)": -5.4, "CCSD(T)": -5.6}, "spread_across_methods_in_powers_of_ten": 1.7, "in_ωB97M-V": {"set_by": "the saddle", "ΔH_kJ_per_mol": 61, "log10_of_the_prefactor_of_exp(−ΔH/RT)_per_s": 1.6}}, "300 °C": {"log10_of_the_rate_per_s": {"ωB97M-V": -3.9, "PBE0-D3(BJ)": -3.2, "r²SCAN-D4": -2.9, "ωB97M(2)": -4.1, "CCSD(T)": -4.3}, "spread_across_methods_in_powers_of_ten": 1.4, "in_ωB97M-V": {"set_by": "the saddle", "ΔH_kJ_per_mol": 61, "log10_of_the_prefactor_of_exp(−ΔH/RT)_per_s": 1.7}}, "400 °C": {"log10_of_the_rate_per_s": {"ωB97M-V": -2.9, "PBE0-D3(BJ)": -2.4, "r²SCAN-D4": -2.1, "ωB97M(2)": -3.1, "CCSD(T)": -3.3}, "spread_across_methods_in_powers_of_ten": 1.2, "in_ωB97M-V": {"set_by": "the saddle", "ΔH_kJ_per_mol": 62, "log10_of_the_prefactor_of_exp(−ΔH/RT)_per_s": 1.9}}}, "species": [{"species": "SiH2(NMe2)2", "name": "bis(dimethylamino)silane", "formula": "C4H14N2Si", "spin": "singlet", "starts_relaxed": {"by the learned potential": 32, "by DFT, until clearly higher": 2}, "in_PBE0-D3(BJ)": {"bonds_to_the_centre": [{"ligand": "H", "count": 2, "distances_Å": {"Si–H": 1.493}, "bond_order": 0.88, "relaxed_force_constant_N_per_m": 268, "ligand's_intrinsic_charge_e": -0.18}, {"ligand": "NMe2", "count": 2, "distances_Å": {"Si–N": 1.713}, "bond_order": 0.87, "relaxed_force_constant_N_per_m": 427, "ligand's_intrinsic_charge_e": -0.35}], "angles_degrees": {"H–Si–H": [109], "H–Si–N": [103, 116], "N–Si–N": [110]}, "centre's_charge_e": {"intrinsic": 1.05, "Bader": 2.95}, "dipole_moment_D": 0.87, "highest_filled_level_eV": -6.24, "orbital_gap_eV": 6.02, "zero_point_energy_kJ_per_mol": 479.2, "entropy_at_298_K_J_per_mol_K": 412, "strongest_harmonic_infrared_bands_[cm⁻¹,km/mol]": [[916, 303], [1028, 189], [2161, 188], [2984, 393], [3022, 185]], "atoms_Å": "Si 0.000 0.000 0.000; H -1.161 -0.906 -0.244; H -0.040 1.107 -1.000; C 2.685 -0.578 0.168; N 1.348 -1.052 -0.088; C 1.298 -2.361 -0.685; H 2.652 0.399 0.652; H 3.223 -1.263 0.835; H 3.275 -0.484 -0.754; H 1.792 -3.102 -0.045; H 0.263 -2.674 -0.826; H 1.795 -2.391 -1.665; C -0.369 2.203 1.655; N 0.015 0.824 1.501; C 0.128 0.107 2.746; H 0.354 2.742 2.279; H -0.408 2.696 0.683; H -1.355 2.310 2.127; H 0.457 -0.917 2.563; H -0.825 0.070 3.291; H 0.866 0.581 3.406"}}, {"species": "H2O", "name": "water", "formula": "H2O", "smiles": "O", "spin": "singlet"}, {"species": "SiH2(NMe2)(OH)", "name": "(dimethylamino)(hydroxy)silane", "formula": "C2H9NOSi", "spin": "singlet", "starts_relaxed": {"by the learned potential": 32, "by DFT, until clearly higher": 2}, "in_PBE0-D3(BJ)": {"bonds_to_the_centre": [{"ligand": "H", "count": 2, "distances_Å": {"Si–H": 1.486}, "bond_order": 0.89, "relaxed_force_constant_N_per_m": 279, "ligand's_intrinsic_charge_e": -0.18}, {"ligand": "NMe2", "count": 1, "distances_Å": {"Si–N": 1.706}, "bond_order": 0.89, "relaxed_force_constant_N_per_m": 450, "ligand's_intrinsic_charge_e": -0.34}, {"ligand": "OH", "count": 1, "distances_Å": {"Si–O": 1.653}, "bond_order": 0.77, "relaxed_force_constant_N_per_m": 443, "ligand's_intrinsic_charge_e": -0.47}], "angles_degrees": {"H–Si–H": [114], "H–Si–N": [105, 108], "H–Si–O": [102, 109], "N–Si–O": [117]}, "centre's_charge_e": {"intrinsic": 1.15, "Bader": 2.98}, "dipole_moment_D": 1.93, "highest_filled_level_eV": -6.57, "orbital_gap_eV": 6.24, "zero_point_energy_kJ_per_mol": 299.8, "entropy_at_298_K_J_per_mol_K": 357, "strongest_harmonic_infrared_bands_[cm⁻¹,km/mol]": [[844, 132], [929, 361], [2209, 126], [2251, 113], [2990, 166]], "atoms_Å": "Si 0.000 0.000 0.000; H 1.402 0.484 -0.097; H -0.998 1.076 0.183; C -1.282 -1.411 1.984; N -0.038 -1.010 1.374; C 1.104 -1.758 1.839; H -2.101 -0.782 1.630; H -1.230 -1.310 3.075; H -1.539 -2.454 1.758; H 1.218 -1.658 2.925; H 2.018 -1.387 1.372; H 1.018 -2.830 1.615; O -0.453 -0.665 -1.444; H 0.122 -1.324 -1.831"}}, {"species": "HNMe2", "name": "dimethylamine", "formula": "C2H7N", "smiles": "CNC", "spin": "singlet"}], "run_times": ["search over shapes, conformers and spins, with the learned potential OrbMol-v2, 4 runs (3 to 21 atoms): 13 to 83 s each on 4 vCPUs (AMD EPYC).", "PBE0-D3(BJ) relaxations and vibrations, in the DFT code (21 atoms): 66 s on 8 vCPUs (AMD EPYC).", "single points in four functionals, with PBE0's charges and bond orders, in the DFT code, 2 runs (21 to 24 atoms): 60 to 125 s each on 8 vCPUs (AMD EPYC).", "PBE0-D3(BJ) relaxations and vibrations, in the DFT code, 3 runs (3 to 14 atoms): 7 to 121 s each on 4 vCPUs (AMD EPYC).", "single points in four functionals, with PBE0's charges and bond orders, in the DFT code, 3 runs (3 to 14 atoms): 13 to 59 s each on 4 vCPUs (AMD EPYC).", "CCSD(T) in a triple-zeta basis, and MP2 in a quadruple-zeta one, in the DFT code, 2 runs (14 to 21 atoms): 35 to 184 s each on 16 vCPUs (AMD EPYC).", "CCSD(T) in a triple-zeta basis, and MP2 in a quadruple-zeta one, in the DFT code (3 atoms): 3 s on 4 vCPUs (AMD EPYC).", "CCSD(T) in a triple-zeta basis, and MP2 in a quadruple-zeta one, in the DFT code (10 atoms): 11 s on 8 vCPUs (AMD EPYC).", "search for the saddle point, with the learned potential OrbMol-v2 (24 atoms): 441 s on 4 vCPUs (AMD EPYC).", "PBE0-D3(BJ) saddle search and vibrations, in the DFT code (24 atoms): 134 s on 8 vCPUs (AMD EPYC).", "CCSD(T) in a triple-zeta basis, and MP2 in a quadruple-zeta one, in the DFT code (24 atoms): 341 s on 32 vCPUs (AMD EPYC)."]}